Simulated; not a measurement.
{"formula": "Ba2HfO4", "space_group": "I4/mmm", "property": "point defect", "of": {"defect": "F on O's site", "site": ["O", "4e", 0, 0, 0.1561]}, "method": {"name": "HSE06 supercell at one k-point, with the atoms held where r²SCAN left them after a search in PBEsol, and corrected for its size", "program": "VASP 6.6.1, with our DFT code for the band gap and the permittivities, and pydefect 0.10.1 for the correction", "known_error": "Twenty donors' levels were 0.13 eV from measured ones on average, but the eight deeper than 0.1 eV were 0.3 off and the worst 1.2."}, "notes": ["Only the nearest neighbours are listed, so longer bonds may be left out.", "The remaining notes are on the crystal's structure and ground state.", "The gap in r²SCAN is typically 20 to 30% too narrow, by our tests."], "caution": "Some of these results are doubtful; see the notes after them.", "values": {"host_band_gap_eV": 4.85, "stable_charges": [1, 0], "transition_levels": [{"charges": "+1/0", "above_valence_band_eV": 4.85, "below_conduction_band_eV": 0.0, "kind": "shallow donor"}]}, "structure": {"cell": {"a": 4.166, "c": 13.482}, "sites": [["Ba", "4e", 0, 0, 0.3524], ["Hf", "2a", 0, 0, 0], ["O", "4c", 0, 0.5, 0], ["O", "4e", 0, 0, 0.1561]], "relaxed_in": "r²SCAN", "starting_structure": "a calculated one from the Materials Project"}, "ground_state": {"method": "r²SCAN", "program": "our DFT code", "energy_above_hull_meV_per_atom": 0, "magnetic_order": "none"}, "notes_on_the_results": {"notes": ["Charges from +1 to −1 were calculated, in a supercell of 63 atoms whose images lie 11.1 Å apart. There, at one mean-value k-point, away from Γ, VASP relaxed eight defect structures with PBEsol, and then, with r²SCAN, the best at each charge that the defect held. A relaxation stops, often at its first step in the second functional, once it is predicted to gain under 4 meV more in the first or 8 meV in the second, and that gain is counted. One that runs out of steps may have up to 50 meV left. The size correction (after Kumagai and Oba) uses a static permittivity of 19 to 34 by axis. Of two sites it is on the one that is lowest at a charge of +1, by 0.66 eV in PBEsol. Its other charges were started only there, and on another site its levels may differ.", "VASP then ran HSE06 on two of the defect's structures and on the perfect cell, with the atoms held. Those are the states that were stable in r²SCAN or might become so, and the hybrid hasn't tested any other charge. The valence-band top is the perfect cell's highest level, moved by r²SCAN's step from its k-point to the true top, and the gap of 4.9 eV is HSE06's by our DFT code. These values leave out spin–orbit coupling, which hardly changes the ground state's gap.", "As the Fermi level rises through the gap, the defect's charge goes from +1 to 0. (+1/0) is shallow: no deeper state of its electron was found, and a hydrogen-like model with a calculated band mass of 0.51 free-electron masses binds it by under 0.01 eV. No negative state was found to be stable in the gap.", "Counting from the valence-band top, the study from r²SCAN's energies, in the same gap, has (+1/0) shallow, under 0.01 eV from the conduction-band bottom by a hydrogen-like model.", "At a charge of +1, it has 1 Hf at 2.31 Å and 5 Ba at 2.68 to 3.02 Å, where O had 1 Hf at 2.10 Å and 5 Ba at 2.65 to 2.95 Å.", "In HSE06 some of the charge is in a band at a charge of 0, so that state is left out.", "At a charge of −1 the extra electrons spread widely from each of the search's usual starting structures that settled in PBEsol, whose conduction band lies too low. So three distorted starting structures were relaxed again at a k-point where that band lies 0.11 eV higher. None gave a settled structure with those electrons localised in the gap. A DX centre isn't ruled out.", "These further numbers aren't settled. A state at a charge of 0 isn't counted, since some of the charge is in a band. If it is counted, then by HSE06's own states, at +1 and 0, (+1/0) lies 0.21 eV inside the conduction band. The energy of so spread an electron depends on the cell. At its one k-point, the perfect crystal's lowest empty level lies 0.46 eV above the conduction-band bottom, and the electron gains up to 0.12 eV by exchange with itself.", "A shallow level's depth isn't the hybrid's own, since the model takes its mass and permittivity from the study in r²SCAN. HSE06 often makes so wide a gap too narrow, by a few tenths of an eV or, in the widest, by over 2 eV, so levels may lie further from one edge or both than is given, and one just inside the true gap may be missed."]}, "run_times": {"this_property": ["Our DFT code, r²SCAN single point (7 atoms, 72 k-points): 5 s on 4 vCPUs (AMD EPYC).", "Our DFT code, HSE06 single point with band energies (7 atoms, 75 k-points, bands at 6 k-points): 46 s on 16 vCPUs (AMD EPYC).", "Our DFT code, r²SCAN single point with band energies (7 atoms, 147 k-points, bands at 4 k-points): 6 s on 4 vCPUs (AMD EPYC).", "Our DFT code, r²SCAN DFPT Γ-point phonons, permittivity and Born charges with their ground state (7 atoms, 72 k-points, further k-points of its own for the field's response): 35 s on 4 vCPUs (AMD EPYC).", "pydefect, finite-size charge corrections, 9 runs: 2 s each on 4 vCPUs (AMD EPYC), summing to 18 s.", "Its runs, timed or not, include those on the perfect crystal, and the semilocal search for the defect's structures."]}}